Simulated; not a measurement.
{"formula": "C10H10F2N6O6", "space_group": "P2_1/c", "property": "refractive index and optical absorption", "method": {"name": "r²SCAN+rVV10 by independent particles, moved to HSE06's gap, without excitons, local fields, phonons or spin–orbit coupling", "program": "dft", "known_error": "In our tests on three crystals of molecules or rare-gas atoms the refractive index was 6 to 9% too high, partly because their relaxed cells are denser than the measured ones."}, "notes": ["Local fields, which are strong in a molecule or a molecular ion, would lower the index most along its bonds, and can halve the birefringence, though they hardly changed a carbonate's.", "The onsets rest on HSE06's gap, which is too narrow in such crystals, and leave out excitons, which lower a real edge and so take back much of that error, or reverse it. In our two tests, that gap lay 0.3 and 0.4 eV above the measured edge of absorption.", "Coordinates of k are in the reciprocal axes of the conventional cell.", "The remaining notes are on the crystal's structure and ground state.", "In a crystal of molecules, the gap in r²SCAN+rVV10 was typically 35 to 45% narrower than by G₀W₀ in our tests."], "structure": {"cell": {"a": 5.187, "b": 15.145, "c": 7.717, "beta": 93.9}, "sites": [["C", "4e", 0.0472, 0.2432, 0.2486], ["C", "4e", 0.1796, 0.1071, 0.6842], ["C", "4e", 0.3884, 0.1431, 0.5992], ["C", "4e", 0.3902, 0.5184, 0.5537], ["C", "4e", 0.4205, 0.2311, 0.588], ["H", "4e", 0.0179, 0.0021, 0.237], ["H", "4e", 0.1283, 0.6411, 0.6714], ["H", "4e", 0.2602, 0.5212, 0.1471], ["H", "4e", 0.2746, 0.1455, 0.1455], ["H", "4e", 0.4237, 0.7387, 0.477], ["O", "4e", 0.1005, 0.694, 0.1807], ["O", "4e", 0.2631, 0.0373, 0.1345], ["O", "4e", 0.3567, 0.6001, 0.5542], ["N", "4e", 0.0214, 0.1658, 0.756], ["N", "4e", 0.1382, 0.022, 0.698], ["N", "4e", 0.2507, 0.2138, 0.1589], ["F", "4e", 0.4437, 0.5859, 0.964]], "relaxed_in": "r²SCAN+rVV10", "starting_structure": "a measured one from the Crystallography Open Database"}, "values": {"refractive_index_at_long_wavelengths": 1.75, "electronic_permittivity": 3.07, "refractive_index_at_589_nm": 1.8, "refractive_index_at_589_nm_by_polarisation": {"at 38° from c": 1.47, "at 34° from a": 1.82, "along b": 2.06}, "birefringence_at_long_wavelengths": 0.514, "birefringence_at_589_nm": 0.584, "abbe_number": 21, "onset_of_direct_absorption_at_1_per_μm_eV": 4.33, "onset_above_band_gap_eV": 0.01, "onset_of_direct_absorption_at_10_per_μm_eV": 4.33, "direct_absorption_at_589_nm_per_μm": 0, "efficiency_of_an_ideal_solar_cell_0.5_μm_thick_by_direct_absorption_percent": 0.0}, "ground_state": {"method": "r²SCAN+rVV10", "program": "dft", "energy_above_hull_meV_per_atom": 161, "magnetic_order": "none"}, "notes_on_the_results": {"notes": ["Every transition is moved up by 0.89 eV, which makes the least direct gap 4.33 eV, as in HSE06. That is also its band gap, to within 0.02 eV.", "The transition across r²SCAN+rVV10's least direct gap, at a point near k = (0.33, 0.08, 0.17), is weak: its Kane energy 2|p|²/m is 1.00 eV, as a mean over polarisations. That is summed over the 2 transitions within about 0.03 eV of the lowest. The first transition at that point whose mean Kane energy is 1 eV or more lies 1.61 eV higher. But absorption is strong just above that gap, so the transition across the least direct gap doesn't describe the edge.", "The polarisations' onsets lie close together: their spread, from where one reaches 1 per μm to where all do, is 0.06 eV.", "Up to 11 eV, the mean ε₂, smoothed by 0.1 eV, has 5 peaks, of which the lowest in energy and the most prominent are 4.5 at 4.5 eV, 3.8 at 6.2 eV, 2.7 at 7.4 eV and 1.6 at 10.2 eV."]}, "run_times": {"this_property": ["HSE06 single point with band energies (68 atoms, 8 k-points, bands at 7 k-points): 45 s on 16 vCPUs (AMD EPYC).", "r²SCAN+rVV10 single point with independent-particle optics (68 atoms, 36 k-points, 18-point k-mesh for the optics, 284 bands, k·p interpolation between the k-points): 46 s on 16 vCPUs (Intel Xeon).", "r²SCAN+rVV10 single point with independent-particle optics (68 atoms, 36 k-points, 1 k-point for the optics, 93 empty bands): 48 s on 16 vCPUs (Intel Xeon).", "Together these used 37 vCPU-minutes."]}}